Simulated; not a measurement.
{"formula": "Cs2CrNp2S6", "space_group": "C2/m", "property": "relaxed structure and formation energy", "method": {"name": "r²SCAN+rVV10", "program": "dft", "known_error": "On compounds of Pa to Cm in our tests, with or without rVV10, it missed over 50 measured formation enthalpies by 0.07 to 0.08 eV per atom and 147 volumes by 2.2% on average."}, "notes": ["A learned potential took the relaxation's first steps, and DFT finished it. No distortion of lower symmetry was looked for, except any that an order of spins or orbitals brings, so the crystal may be unstable against one.", "In our tests the cohesive energies of 22 transition metals missed by 0.4 eV per atom on average, and a compound carries its elements' errors in proportion.", "In our tests the cohesive energies of Th to Cm missed by up to 1 eV per atom.", "A label such as S1 counts that element's sites, in the structure's order.", "The formation energy is relative to bcc Cs, antiferromagnetic bcc Cr, α-Np and orthorhombic S₈.", "A partly filled 5f shell has several states in r²SCAN, and a calculation can end in one that is up to 0.1 eV per atom above the lowest, with another gap and another ranking of the magnetic orders.", "The moments on neptunium are the spins alone, without the orbital moment, which opposes the spin and is usually as large or larger. The real moments on neptunium, and their order, may be quite different, or they may vanish.", "Neptunium has no stable isotope, so this crystal is radioactive.", "r²SCAN+rVV10 can choose the wrong magnetic order, or give one to a crystal that really has none."], "caution": "Some of these results are doubtful; see the notes after them.", "values": {"formation_energy_eV_per_atom": -1.642, "cohesive_energy_eV_per_atom": 4.7, "band_gap_eV": 0.36, "gap_is_direct": false, "least_direct_gap_eV": 0.43, "density_g_per_cm3": 5.08, "volume_Å3_per_atom": 29.23, "magnetic_order": "ferromagnetic", "kind_of_order_is_decided_in_this_method": false, "net_moment_μB_per_formula_unit": 10.0, "dimensions_of_bonding": 3, "is_polar": false, "nearest_neighbours_Å": {"Cr–S": 2.49, "Np–S": 2.73, "Cs–S": 3.44}, "neighbours": {"Cs": "6 S (2 at 3.44, 2 at 3.47 and 2 at 3.55 Å)", "Cr": "6 S (2 at 2.49 and 4 at 2.51 Å) [CrS₆ octahedron]", "Np": "6 S (2 at 2.73 and 4 at 2.75 Å) [NpS₆ octahedron, angles 78 to 96°]", "S1": "1 Cr at 2.49 Å, 2 Np at 2.75 Å and 2 Cs at 3.44 Å", "S2": "1 Cr at 2.51 Å, 2 Np at 2.73 and 2.75 Å and 2 Cs at 3.47 and 3.55 Å"}, "shortest_distances_of_other_pairs_Å": {"Cr–Np": 3.84, "Cs–Cs": 3.87, "Np–Np": 3.89}}, "structure": {"cell": {"a": 6.822, "b": 11.577, "c": 8.465, "beta": 105.89}, "sites": [["Cs", "4g", 0, 0.171, 0], ["Cr", "2c", 0, 0, 0.5], ["Np", "4h", 0, 0.3319, 0.5], ["S", "4i", 0.2437, 0, 0.3277], ["S", "8j", 0.216, 0.1527, 0.6747]], "relaxed_in": "r²SCAN+rVV10", "before_relaxation": {"source": "a calculated one from the Alexandria database", "space_group": "C2/m", "cell": {"a": 6.79, "b": 11.641, "c": 8.523, "beta": 105.51}, "sites": [["Cs", "4g", 0, 0.1681, 0], ["Cr", "2c", 0, 0, 0.5], ["Np", "4h", 0, 0.3332, 0.5], ["S", "4i", 0.2531, 0, 0.3306], ["S", "8j", 0.216, 0.157, 0.6714]]}}, "notes_on_the_results": {"notes": ["Through its 6 S, Cr shares edges with 6 Np. Through its 6 S, Np shares edges with 3 Cr and 3 Np. That count leaves out Cs.", "No energy above the hull was calculated in this method.", "The magnetic order is undecided, since the lowest states are too close to rank with confidence.", "An order of the f orbitals shifts atoms by up to 0.05 Å, which is averaged out in the structure that is given. Before that averaging, half of Np has 6 S (2 at 2.70, 2 at 2.71 and 2 at 2.72 Å) and half has 6 S (2 at 2.76, 2 at 2.78 and 2 at 2.79 Å).", "The band gap is indirect, from a point near k = (0.54, 0, −0.46) to the zone-boundary point k = (0, 1, 0.5). Both edges of the gap belong to the majority spin. The least direct gap within one spin lies at the zone-boundary point k = (0.5, 0.5, −0.5). r²SCAN puts the filled 5f levels of neptunium too high and the empty ones too low, so the real gap may be much wider than r²SCAN's. Here k is in the reciprocal axes of the conventional cell.", "The d and f electrons can settle in several states here, and a plain start needn't reach the lowest. So after a first relaxation and search of the magnetic orders, the DFT code searched for it, on coarse settings and with no symmetry imposed. The r²SCAN+rVV10 structure and order were then found again, starting from that search's orbitals, which may have less symmetry than the structure that is given. A lower state may still exist, as in a larger cell. Each search of the orbitals was also tried with a negligible U, of 10⁻⁶ eV, which can change where it ends. The crystal isn't compared with competing phases, since their orbitals weren't searched in that way. The ground state wasn't run with spin–orbit coupling, since such a run can't be started from chosen orbitals here."]}, "run_times": {"relaxation_and_ground_state": ["The learned potential PET-OMat, first guess at the structure, which DFT may not use (11 atoms): 10 s on 4 vCPUs (AMD EPYC).", "r²SCAN+rVV10 single point, 32 runs (spin-polarised): from 68 s (11 atoms, 63 k-points, light settings) to 33 min (44 atoms, 24 k-points, light settings) on 4 vCPUs (Intel Xeon), summing to 3.4 h.", "r²SCAN+rVV10 single point, 19 runs (spin-polarised): from 30 s (22 atoms, 80 k-points, light settings) to 9.9 min (22 atoms, 144 k-points) on 16 vCPUs, summing to 56 min.", "r²SCAN+rVV10 relaxation, 6 runs (spin-polarised): from 2.6 min (11 atoms, 135 k-points, 2 steps) to 17 min (22 atoms, 72 k-points, 2 steps) on 16 vCPUs (Intel Xeon), summing to 56 min.", "r²SCAN+rVV10 relaxation (11 atoms, 63 k-points, spin-polarised, 9 steps): 13 min on 4 vCPUs (Intel Xeon).", "r²SCAN+rVV10 search for the lowest filling of the orbitals, 6 runs (spin-polarised, light settings): from 48 s (11 atoms, 12 k-points) to 26 min (22 atoms, 9 k-points) on 4 vCPUs (Intel Xeon), summing to 42 min.", "r²SCAN+rVV10 single point with band energies, 3 runs (11 atoms, 144 k-points, spin-polarised): from 5.6 min (bands at 10 k-points) to 9.5 min (bands at 137 k-points) on 4 vCPUs (Intel Xeon), summing to 22 min.", "Together these used 48 vCPU-hours."]}}